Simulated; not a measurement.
{"material": "amorphous Hf₆₅Al₂₀Si₁₅ oxynitride with 50% N", "nominal_atomic_percent": {"Al": 7.94, "Hf": 25.79, "N": 30.16, "O": 30.16, "Si": 5.95}, "how_its_cells_were_made": "The learned potential PET-MAD-S 1.6 cooled 6 melts of about 99 atoms (starting temperature 4400 to 4500 K) at 96 to 98 K/ps, with its pressure corrected to DFT's, to 45% of their starting temperature, and then to 300 K in a few ps. VASP, in r²SCAN+rVV10 without spin, then relaxed each glass's atoms and volume at 0 K. Springs kept the hot anions from pairing. So fast a quench leaves more disorder than a real glass has, and the composition may really crystallise or unmix.", "cell": "Number 3 of 6. One cell's values scatter about the glass's.", "atoms_in_the_cell": {"Al": 8, "Hf": 26, "N": 30, "O": 31, "Si": 6}, "structure": {"method": "A learned potential's quench, last relaxed in r²SCAN+rVV10 by our DFT code.", "cubic_cell_side_angstrom": 10.777, "positions_angstrom": {"Al": [[5.41, 9.28, 1.68], [4.58, 8.04, 4.35], [7.12, 7.42, 10.41], [6.04, 2.82, 8.66], [6.35, 8.16, 7.32], [9.61, 6.83, 0.19], [4.5, 5.09, 4.0], [2.64, 0.11, 0.41]], "Hf": [[9.35, 2.15, 8.74], [2.04, 6.64, 9.85], [0.79, 4.93, 6.69], [10.3, 7.5, 5.05], [0.54, 9.37, 9.06], [5.87, 1.31, 0.83], [8.06, 4.35, 0.14], [2.45, 8.19, 2.53], [4.06, 3.01, 6.07], [0.16, 10.38, 3.26], [9.76, 10.46, 6.45], [6.84, 5.88, 5.41], [7.18, 10.67, 8.22], [8.47, 2.58, 5.44], [0.92, 2.1, 5.36], [4.57, 6.02, 1.25], [8.57, 10.19, 0.51], [7.51, 8.92, 4.52], [2.75, 2.36, 2.75], [3.4, 3.47, 10.36], [9.91, 2.52, 2.03], [2.13, 7.96, 6.82], [7.81, 6.57, 2.41], [8.62, 5.26, 7.96], [4.5, 9.01, 9.48], [4.24, 5.62, 7.76]], "N": [[2.04, 0.59, 4.07], [4.81, 5.14, 5.83], [0.38, 1.17, 7.41], [0.32, 8.88, 7.08], [2.51, 8.54, 8.95], [2.17, 3.49, 6.13], [9.73, 0.42, 1.86], [8.42, 1.22, 7.12], [7.7, 3.51, 8.94], [8.46, 8.15, 0.88], [6.5, 2.59, 4.48], [0.82, 2.72, 3.06], [3.9, 6.66, 3.22], [5.27, 9.86, 7.71], [4.54, 0.7, 5.26], [6.34, 5.11, 3.31], [9.98, 2.92, 10.73], [3.18, 8.93, 5.39], [9.6, 9.4, 4.67], [8.44, 6.91, 4.32], [9.25, 5.45, 1.43], [10.4, 4.09, 8.38], [1.81, 2.83, 9.28], [8.41, 6.21, 9.7], [3.2, 1.21, 7.45], [7.1, 2.94, 1.48], [4.09, 9.44, 3.1], [5.99, 7.89, 5.49], [4.41, 10.4, 0.24], [2.26, 6.01, 7.86]], "O": [[0.64, 8.26, 3.34], [5.13, 2.48, 10.14], [3.8, 3.47, 4.04], [6.45, 8.2, 2.82], [10.31, 3.54, 5.66], [2.83, 1.82, 0.83], [7.89, 9.33, 6.77], [9.51, 10.37, 9.37], [1.33, 6.59, 5.46], [1.68, 9.9, 1.55], [4.59, 3.69, 8.08], [7.15, 6.53, 7.31], [9.9, 6.2, 6.65], [1.23, 4.93, 10.63], [3.92, 5.49, 10.01], [6.54, 5.83, 0.67], [7.79, 4.28, 6.23], [8.67, 3.36, 3.48], [5.85, 1.51, 7.48], [7.38, 0.85, 10.03], [0.23, 7.63, 10.18], [6.91, 10.76, 4.13], [4.97, 7.35, 8.26], [6.8, 10.4, 1.43], [6.9, 8.77, 9.21], [2.87, 7.24, 0.84], [4.94, 1.32, 2.69], [1.67, 0.25, 9.64], [3.73, 4.17, 1.5], [5.39, 7.94, 0.36], [9.97, 1.06, 4.82]], "Si": [[7.02, 3.51, 3.1], [5.78, 1.13, 4.11], [3.38, 10.35, 4.46], [4.58, 0.44, 7.01], [0.46, 3.74, 9.83], [1.79, 1.4, 8.35]]}}, "density": {"method": "The volume that VASP's r²SCAN+rVV10 gave after the learned potential's quench.", "known_error": "It was 4% from the measured density (root mean square) in 45 oxide glasses and dense films.", "g_per_cm3": 7.88}, "thermal_conductivity": {"method": "Calculated by the harmonic theory of Allen and Feldman, in r²SCAN+rVV10 without spin, by our plane-wave PAW DFT code. That relaxed the cell's atoms again at its volume, to 0.003 eV/Å, and found its force constants by perturbation theory, at 500 eV and Γ. They were interpolated to 4×4×4 wavevectors, with the long-ranged forces of the Born charges. A mode's diffusivity sums its couplings to the others by the heat flux, and we gave that sum's delta function a Gaussian's standard deviation of 1.3 meV, which is four spacings of the lower half of the modes. The modes have Bose–Einstein statistics, and the structure is frozen at every temperature. Anharmonicity, the long free paths of sound waves, any electrons' heat and a film's interfaces are left out.", "known_error": "It usually reads low, and it failed its check on films. For about 55 bulk oxide glasses at room temperature, it gave a median 0.8 of the measured value, and 0.65 to 1.1 for eight in ten. About a quarter of those were measured as diffusivities, which we multiplied by our own heat capacities. For 19 oxide and nitride films the median was 0.8 too, but that range was 0.5 to 1.6, and it predicted the changes between one laboratory's films no better than assuming none. In–Zn and In–Ga–Zn oxides read 0.45 to 0.75, and no oxide of Hf or Zr could be checked. Other temperatures are nearly unchecked, and the cold values can be much lower still, as Si₃N₄'s was at 100 K.", "at_300_k_w_per_m_k": 0.752, "along_x_y_and_z_at_300_k_w_per_m_k": [0.72, 0.761, 0.775], "by_temperature_w_per_m_k": {"100 K": 0.353, "150 K": 0.49, "200 K": 0.602, "250 K": 0.688, "300 K": 0.752, "400 K": 0.836, "500 K": 0.885, "600 K": 0.914}}, "dielectric_response": {"method": "Perturbation theory in r²SCAN+rVV10 by our DFT code, on a shifted 2×2×2 mesh, with the ions' part from the harmonic modes at Γ. One soft mode can dominate that part in a cell.", "known_error": "These weren't themselves checked against measurements. In 356 oxide cells both constants were a median 2% above those of a method in VASP, whose static constant erred by about 25% against measured oxides. That one was 1.6 to 1.8 times too high for five of nine films with much La or Zr, and only 0.4 to 0.6 of the four highest measured constants, those of Nb₂O₅, SrTa₂O₆, LaLuO₃ and a bismuth borate.", "electronic_dielectric_constant": 5.06, "static_dielectric_constant": 22.9, "mean_born_charges_e": {"Al": 2.95, "Hf": 4.78, "N": -2.98, "O": -2.53, "Si": 3.31}}, "run_times": ["r²SCAN+rVV10 relaxation, perturbation theory with a field and Allen–Feldman sums in our DFT code (101 atoms): 722 s on 16 vCPUs (AMD EPYC)."]}